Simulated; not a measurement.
{"formula": "AlN", "crystal": "AlN", "space_group": "P6_3mc", "property": "how much a point defect lowers the lattice thermal conductivity", "of": {"defect": "Cd on Al's site", "site": "2b (0.3333, 0.6667, 0.0017)", "charge": -1, "unpaired_electrons": 0, "guest's_distance_from_that_site_in_r²SCAN_Å": 0.04, "masses_amu": {"Cd": 112.4, "Al": 27.0}, "1e20_per_cm3_as_percent_of_the_atoms": 0.1}, "series": ["Defects on Al's site in AlN, at a charge of −1, as scatterers of heat", "Cd on Al's site in AlN, at each charge, as a scatterer of heat", "Cd on Al's site in different crystals, at a charge of −1, as a scatterer of heat"], "method": {"programs": "VASP 6.6.1 for the forces, phono3py 4.13 for three-phonon scattering and the Boltzmann equation, FourPhonon 1.3 for four-phonon scattering, and our own scripts for the sum over the three lowest branches, isotope scattering (by Tamura's formula), relaxations, force constants and T-matrix", "steps": ["The defect's spin and starting structure were taken from a separate search of ours in VASP, among several structures. By that search's energies in r²SCAN, set against HSE06's band edges, this is its stable charge for Fermi levels from 1.33 to 5.6 eV above the valence-band top, in a gap of 5.6 eV.", "It was relaxed in r²SCAN in supercells of 72 and 192 sites, and from r²SCAN's structure in HSE06 and in PBEsol in 72, each at that method's own lattice constants, in a uniform background charge. Since one k-point can distort a defect in the small supercell, r²SCAN relaxed it there with 3 symmetric ones, and the force that one alone then leaves was taken out of the other two methods' relaxations. Its distances and stretching constants are given for the large supercell in r²SCAN, and for the small one in the other two.", "In each of those, force constants were calculated for the guest and its first neighbours, and for any far-moved or spin-bearing atoms and their neighbours, by moves of ±0.02 Å, with symmetry used for equivalent atoms. In r²SCAN's small supercell that was done for the nearest 18 atoms, out to about the second neighbours, and every method takes the outer ones' part from there. HSE06 and PBEsol take the change from the small supercell to the large one from r²SCAN. Further out, to about 9 Å, the change in the force constants comes from the defect's strain and the pure crystal's third-order constants.", "Each phonon's rate of scattering is the T-matrix's, which holds to all orders for one defect in an endless crystal (after Mingo and others, 2010). It's averaged over the defect's orientations, multiplied by the concentration, and added to the phonon's other rates. A rate that is given for a frequency is a weighted mean over the phonons within about 12% of it, each scaled to it as the fourth power (or within about 20% and as the square, for the pure crystal's). So near a sharp resonance it can be far from the rate at that very frequency. Mass and bonds interfere, so their separate parts don't add up to the whole. A resonance here is a frequency at which one scattering channel's phase shift rises through an odd multiple of π/2, where that channel scatters as strongly as it can. It may be sharp or very broad, and is counted only if the shift goes on by at least 0.1π before it falls back. The shifts are found with the crystal's spectrum smoothed over about 0.2% of its highest frequency, so a resonance that needs a sharper feature of that spectrum, such as a flat band's edge, isn't counted. In 200 tests on coarser grids of frequencies and wavevectors, 96% gave the same result within 3%. In the others the lowest resonance moved by up to 60%, or was found on only one grid.", "The pure crystal was relaxed in each method, at 0 K and with no thermal expansion. HSE06's was relaxed in r²SCAN with the hybrid's change in the forces and stress added, as found in a supercell of 72 atoms.", "Its harmonic force constants come from moving each atom by ±0.02 Å, in r²SCAN in a supercell of 192 atoms. HSE06's and PBEsol's are those, plus the method's own difference from r²SCAN in 72 atoms. Each supercell has one k-point, away from Γ, and a cutoff of 420 eV. The dipoles' long-range part has VASP's Born charges in PBEsol, and the electronic permittivity in r²SCAN from our DFT code. It's multiplied by 1.01 in HSE06 and 0.92 in PBEsol, as fitted to their distant force constants.", "Its third- and fourth-order constants were fitted to the forces in small, randomly shaken supercells, in r²SCAN and in PBEsol. HSE06 has no fit of its own. It takes r²SCAN's, with the third order multiplied by 0.99, the ratio of the two methods' cubic forces in one shaken supercell.", "The conductivity is the lattice's alone, with three-phonon, four-phonon and natural isotope scattering, and is a mean over directions unless one is named. Relaxation times were summed over a mesh of 10,625 wavevectors, except in the three lowest branches, which our own script summed over 6,000 distinct ones that crowd towards Γ. There the three- and four-phonon rates are interpolated, with the three-phonon ones near Γ calculated on meshes two and four times as fine. For longer waves than were calculated, both are taken to fall as the square of the frequency. What the full solution of the Boltzmann equation adds to the relaxation times' result was taken from a mesh of 2,025 wavevectors, and the tunnelling between branches was added."], "known_error": "This method missed our pass mark against measurements at 300 K. For 11 impurities that give few free carriers, r²SCAN's added thermal resistivity is typically off by a factor of 1.6, either way, where the mark was 1.5. The worst three are off by 2.5 to 3, and the conductivity itself typically by 22%. Of 21 pairs of their samples that differ clearly, 15 are in the right order. A twelfth impurity gave no result. It's much worse for dopants that give free carriers. For five in Si, 3C-SiC and GaN, the measured added resistivity is typically four times r²SCAN's, and can be far more, probably because the carriers' own scattering is left out. So these values aren't those of a crystal with that many free carriers. The change in the force constants is cut off beyond the nearest atoms, in every method alike. Against r²SCAN's own forces for a frozen sound wave, on ten dopants, that put the bonds' part of the scattering off by about 10% in the middle of the acoustic band, and by a typical factor of 1.5 (2.7 at worst) at the lowest frequencies tested, either way. Against published calculations of 12 defects, r²SCAN's added resistivity is within 40% for nine. For three shallow dopants it's about two to four times smaller than theirs, which we haven't explained."}, "results": {"r²SCAN": {"mean_conductivity_at_300_K_without_free_carriers_W_per_m_K": {"pure": 339, "1e17 per cm³": 337, "1e18 per cm³": 320, "1e19 per cm³": 257, "1e20 per cm³": 128, "1e21 per cm³": 36.6}, "defects_per_cm3_that_lower_it_by": {"a tenth": 2.2e+18, "half": 5e+19}, "with_1e20_defects_per_cm3": {"fall_at_300_K_percent": 62, "added_thermal_resistivity_at_300_K_m_K_per_kW": 4.9, "conductivity_at_300_K_with_part_of_the_scattering_W_per_m_K": {"the change of mass alone": 140, "the change of the bonds alone": 204}, "other_conductivities_W_per_m_K": {"across c, at 300 K": {"pure": 347, "with_defects": 127}, "along c, at 300 K": {"pure": 324, "with_defects": 129}, "at 200 K": {"pure": 724, "with_defects": 167}, "at 400 K": {"pure": 219, "with_defects": 104}, "at 600 K": {"pure": 129, "with_defects": 75.6}, "with boundaries that limit free paths to 20 nm, at 300 K": {"pure": 36.8, "with_defects": 29.0}, "with boundaries that limit free paths to 100 nm, at 300 K": {"pure": 103, "with_defects": 60.1}, "with boundaries that limit free paths to 1000 nm, at 300 K": {"pure": 227, "with_defects": 90.9}}, "below_which_half_of_the_heat_is_carried_by_relaxation_times_at_300_K": {"frequency_THz": {"pure": 5.4}, "free_path_nm": {"pure": 280}}, "mean_scattering_rates_of_phonons_at_300_K_per_ns": {"2 THz": {"by_the_defects": 3.3, "by_their_mass_alone": 1.6, "by_their_bonds_alone": 0.2, "in_the_pure_crystal": 3.2}, "3 THz": {"by_the_defects": 160, "by_their_mass_alone": 13, "by_their_bonds_alone": 1.2, "in_the_pure_crystal": 7.0}, "4 THz": {"by_the_defects": 250, "by_their_mass_alone": 110, "by_their_bonds_alone": 5.7, "in_the_pure_crystal": 13}, "6 THz": {"by_the_defects": 62, "by_their_mass_alone": 160, "by_their_bonds_alone": 160, "in_the_pure_crystal": 32}, "8 THz": {"by_the_defects": 84, "by_their_mass_alone": 59, "by_their_bonds_alone": 85, "in_the_pure_crystal": 63}, "12 THz": {"by_the_defects": 100, "by_their_mass_alone": 68, "by_their_bonds_alone": 63, "in_the_pure_crystal": 150}}}, "lowest_resonance": {"frequency_THz": 3.5}, "the_guest's_neighbours": [{"to": "3 N", "distance_Å": 2.17, "stretching_constant_eV_per_Å2": 7.9}, {"to": "1 N", "distance_Å": 2.19, "stretching_constant_eV_per_Å2": 6.8}], "Al's_neighbours_in_the_pure_crystal": [{"to": "3 N", "distance_Å": 1.89, "stretching_constant_eV_per_Å2": 9.0}, {"to": "1 N", "distance_Å": 1.9, "stretching_constant_eV_per_Å2": 8.2}], "principal_stiffnesses_against_moving_that_atom_alone_eV_per_Å2": {"Cd": [13.9, 14.2, 14.2], "Al in the pure crystal": [20.8, 23.0, 23.0]}}, "HSE06": {"mean_conductivity_at_300_K_without_free_carriers_W_per_m_K": {"pure": 334, "1e17 per cm³": 332, "1e18 per cm³": 316, "1e19 per cm³": 254, "1e20 per cm³": 127, "1e21 per cm³": 36.5}, "defects_per_cm3_that_lower_it_by": {"a tenth": 2.3e+18, "half": 5.1e+19}, "with_1e20_defects_per_cm3": {"fall_at_300_K_percent": 62, "added_thermal_resistivity_at_300_K_m_K_per_kW": 4.9, "conductivity_at_300_K_with_part_of_the_scattering_W_per_m_K": {"the change of mass alone": 139, "the change of the bonds alone": 206}, "other_conductivities_W_per_m_K": {"across c, at 300 K": {"pure": 342, "with_defects": 127}, "along c, at 300 K": {"pure": 320, "with_defects": 129}, "at 200 K": {"pure": 712, "with_defects": 166}, "at 400 K": {"pure": 216, "with_defects": 103}, "at 600 K": {"pure": 127, "with_defects": 75.0}, "with boundaries that limit free paths to 20 nm, at 300 K": {"pure": 36.8, "with_defects": 29.0}, "with boundaries that limit free paths to 100 nm, at 300 K": {"pure": 102, "with_defects": 59.7}, "with boundaries that limit free paths to 1000 nm, at 300 K": {"pure": 224, "with_defects": 90.2}}, "below_which_half_of_the_heat_is_carried_by_relaxation_times_at_300_K": {"frequency_THz": {"pure": 5.3}, "free_path_nm": {"pure": 280}}, "mean_scattering_rates_of_phonons_at_300_K_per_ns": {"2 THz": {"by_the_defects": 3.3, "by_their_mass_alone": 1.6, "by_their_bonds_alone": 0.19, "in_the_pure_crystal": 3.3}, "3 THz": {"by_the_defects": 140, "by_their_mass_alone": 14, "by_their_bonds_alone": 1.1, "in_the_pure_crystal": 7.1}, "4 THz": {"by_the_defects": 280, "by_their_mass_alone": 120, "by_their_bonds_alone": 5.2, "in_the_pure_crystal": 14}, "6 THz": {"by_the_defects": 63, "by_their_mass_alone": 150, "by_their_bonds_alone": 140, "in_the_pure_crystal": 32}, "8 THz": {"by_the_defects": 84, "by_their_mass_alone": 60, "by_their_bonds_alone": 84, "in_the_pure_crystal": 65}, "12 THz": {"by_the_defects": 99, "by_their_mass_alone": 68, "by_their_bonds_alone": 60, "in_the_pure_crystal": 150}}}, "lowest_resonance": {"frequency_THz": 3.5}, "the_guest's_neighbours": [{"to": "3 N", "distance_Å": 2.15, "stretching_constant_eV_per_Å2": 8.6}, {"to": "1 N", "distance_Å": 2.18, "stretching_constant_eV_per_Å2": 7.0}], "Al's_neighbours_in_the_pure_crystal": [{"to": "3 N", "distance_Å": 1.89, "stretching_constant_eV_per_Å2": 8.8}, {"to": "1 N", "distance_Å": 1.9, "stretching_constant_eV_per_Å2": 7.9}], "principal_stiffnesses_against_moving_that_atom_alone_eV_per_Å2": {"Cd": [13.9, 14.4, 14.4], "Al in the pure crystal": [20.6, 22.8, 22.8]}}, "PBEsol": {"mean_conductivity_at_300_K_without_free_carriers_W_per_m_K": {"pure": 308, "1e17 per cm³": 306, "1e18 per cm³": 291, "1e19 per cm³": 235, "1e20 per cm³": 118, "1e21 per cm³": 33.7}, "defects_per_cm3_that_lower_it_by": {"a tenth": 2.3e+18, "half": 5.2e+19}, "with_1e20_defects_per_cm3": {"fall_at_300_K_percent": 62, "added_thermal_resistivity_at_300_K_m_K_per_kW": 5.3, "conductivity_at_300_K_with_part_of_the_scattering_W_per_m_K": {"the change of mass alone": 129, "the change of the bonds alone": 187}, "other_conductivities_W_per_m_K": {"across c, at 300 K": {"pure": 314, "with_defects": 116}, "along c, at 300 K": {"pure": 297, "with_defects": 120}, "at 200 K": {"pure": 644, "with_defects": 152}, "at 400 K": {"pure": 201, "with_defects": 95.6}, "at 600 K": {"pure": 118, "with_defects": 69.6}, "with boundaries that limit free paths to 20 nm, at 300 K": {"pure": 35.5, "with_defects": 28.0}, "with boundaries that limit free paths to 100 nm, at 300 K": {"pure": 97.6, "with_defects": 57.2}, "with boundaries that limit free paths to 1000 nm, at 300 K": {"pure": 211, "with_defects": 85.8}}, "below_which_half_of_the_heat_is_carried_by_relaxation_times_at_300_K": {"frequency_THz": {"pure": 5.2}, "free_path_nm": {"pure": 260}}, "mean_scattering_rates_of_phonons_at_300_K_per_ns": {"2 THz": {"by_the_defects": 4.3, "by_their_mass_alone": 1.9, "by_their_bonds_alone": 0.22, "in_the_pure_crystal": 3.7}, "3 THz": {"by_the_defects": 280, "by_their_mass_alone": 18, "by_their_bonds_alone": 1.4, "in_the_pure_crystal": 7.8}, "4 THz": {"by_the_defects": 170, "by_their_mass_alone": 160, "by_their_bonds_alone": 7.1, "in_the_pure_crystal": 15}, "6 THz": {"by_the_defects": 59, "by_their_mass_alone": 110, "by_their_bonds_alone": 160, "in_the_pure_crystal": 36}, "8 THz": {"by_the_defects": 92, "by_their_mass_alone": 65, "by_their_bonds_alone": 83, "in_the_pure_crystal": 70}, "12 THz": {"by_the_defects": 93, "by_their_mass_alone": 64, "by_their_bonds_alone": 58, "in_the_pure_crystal": 180}}}, "lowest_resonance": {"frequency_THz": 3.3}, "the_guest's_neighbours": [{"to": "3 N", "distance_Å": 2.15, "stretching_constant_eV_per_Å2": 8.1}, {"to": "1 N", "distance_Å": 2.18, "stretching_constant_eV_per_Å2": 6.6}], "Al's_neighbours_in_the_pure_crystal": [{"to": "3 N", "distance_Å": 1.89, "stretching_constant_eV_per_Å2": 8.8}, {"to": "1 N", "distance_Å": 1.9, "stretching_constant_eV_per_Å2": 7.9}], "principal_stiffnesses_against_moving_that_atom_alone_eV_per_Å2": {"Cd": [13.1, 13.4, 13.4], "Al in the pure crystal": [19.6, 21.8, 21.8]}}}, "agreement": "At 300 K, 1e20 of these defects per cm³ lower the mean conductivity by 62% in r²SCAN, 62% in HSE06 and 62% in PBEsol. So the methods agree closely on the added resistivity, whose largest value is 1.08 times the smallest. Beside that of the Al that it replaces, the guest's mean stiffness is 37% lower in r²SCAN, 35% lower in HSE06 and 37% lower in PBEsol. In every method the change of mass alone scatters more than that of the bonds. The lowest resonance is at 3.5 THz in r²SCAN, 3.5 THz in HSE06 and 3.3 THz in PBEsol.", "structure": {"host": {"cell_in_Å": {"r²SCAN": {"a": 3.105, "c": 4.976}, "HSE06": {"a": 3.104, "c": 4.975}, "PBEsol": {"a": 3.113, "c": 4.982}}, "sites_in_r²SCAN": [["Al", "2b", 0.3333, 0.6667, 0.0017], ["N", "2b", 0.3333, 0.6667, 0.3833]], "starting_structure": "a measured one from the Crystallography Open Database"}, "the_guest's_place_in_r²SCAN_as_fractions_of_the_cell": [0.334, 0.667, 0.009], "nearby_atoms_in_r²SCAN_in_Å_from_the_guest_with_x_along_a_and_y_in_the_plane_of_a_and_b": [["Cd", 0.0, 0.0, 0.0], ["N", 1.77, -1.02, -0.72], ["N", 0.0, 2.04, -0.72], ["N", -1.77, -1.02, -0.72], ["N", 0.0, 0.0, 2.19], ["Al", 1.57, -0.91, 2.5], ["Al", 0.0, 1.81, 2.51], ["Al", -1.57, -0.91, 2.5], ["N", 0.0, 0.0, -3.11], ["Al", 1.57, -0.91, -2.54], ["Al", -1.56, 2.72, -0.04], ["Al", 0.0, 1.82, -2.54], ["Al", 1.58, -2.71, -0.04], ["Al", 3.13, -0.01, -0.04], ["Al", 1.55, 2.72, -0.04], ["Al", -3.13, -0.01, -0.04], ["Al", -1.58, -0.91, -2.54], ["Al", -1.58, -2.71, -0.04]]}, "notes": {"on all the methods": ["These values are for this defect alone, spread at random, with no clusters or precipitates. The higher concentrations may be far more than the crystal can dissolve.", "A charged defect comes with free carriers or with other defects that balance its charge, and their own scattering is left out, as is any heat that carriers conduct. For a shallow dopant, the free carriers can scatter more than the dopant does.", "The charge's pull on the ions is included only within the supercell. In 16 tests in r²SCAN, carrying it on to 11 Å by Coulomb's law typically raised the added resistivity by about 10% (from −4 to +21%), so it's probably a little low here, unless other charges screen that pull. The rates at the lowest frequencies typically rose by half, and at most nearly threefold, while some others fell. In 56 more tests it moved the lowest resonance by over 10% in about a tenth, and at most by a factor of two.", "Spin–orbit coupling is left out.", "In r²SCAN, the added resistivity at 1e20 per cm³ changes by 1.8% without the finest mesh of wavevectors, by relaxation times, and by 2.3% if the second neighbours' own force constants come from the strain alone.", "In the small supercell, one k-point leaves a force of up to 0.10 eV/Å in r²SCAN on the structure that was relaxed with several. So the defect feels its periodic images strongly there, and the other methods' differences from r²SCAN are less sure.", "The pure crystal's own force constants and scattering rates were calculated once beforehand, in 203 core-hours, which the runs below leave out.", "VASP prints its BRMIX warning once in a charged cell's first, rough run, since that starts from neutral atoms' density. That one is harmless."]}, "run_times": ["r²SCAN relaxation in VASP, 2 runs (72 to 192 atoms): 552 to 756 s each on 32 vCPUs (AMD EPYC).", "r²SCAN relaxation in VASP (72 atoms): 59 s on 16 vCPUs (AMD EPYC).", "r²SCAN force constants in VASP (72 atoms): 1,095 s on 16 vCPUs (Intel Xeon).", "the change in the force constants, and the supercell's stability, 4 runs: 2 s each on 4 vCPUs (AMD EPYC).", "r²SCAN force constants in VASP, 2 runs (192 atoms): 710 to 2,304 s each on 32 vCPUs (AMD EPYC, Intel Xeon).", "the T-matrix, and the Boltzmann equation in phono3py, 3 runs: 186 to 319 s each on 16 vCPUs (AMD EPYC, Intel Xeon).", "the scattering's phase shifts, for any resonances, 3 runs: 75 to 94 s each on 16 vCPUs (AMD EPYC, Intel Xeon).", "HSE06 relaxation in VASP (72 atoms): 309 s on 16 vCPUs (AMD EPYC).", "HSE06 force constants in VASP (72 atoms): 1,424 s on 16 vCPUs (AMD EPYC).", "PBEsol relaxation in VASP (72 atoms): 79 s on 16 vCPUs (AMD EPYC).", "PBEsol force constants in VASP (72 atoms): 351 s on 16 vCPUs (AMD EPYC)."]}